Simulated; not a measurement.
{"formula": "YbPb", "space_group": "P4/mmm", "property": "electron–phonon coupling and superconductivity", "method": {"name": "Harmonic phonons and their coupling to the electrons by linear response in r²SCAN, without spin–orbit coupling, and then the isotropic Eliashberg equations, with an assumed μ* of 0.13, the conventional value (arXiv:cond-mat/9604124), which we take at the phonons' root mean square energy", "program": "dft", "known_error": "In our tests on 39 superconductors it gave 0.3 to 5.5 times the measured transition temperature, and typically 1.3 times, on 20 its λ was typically 1.5 times the value inferred from experiment, and a few metals that hardly superconduct, or don't, got transitions of up to 12 K, but no crystal in those tests has f electrons among its bands. Those tests had a wider smearing, of Methfessel and Paxton's kind, than this run, whose Gaussian of 0.05 eV we haven't tested against measurements."}, "notes": ["The mesh of phonons stands for a supercell 13 Å wide. The electrons' smearing of 0.05 eV, with which the phonons were calculated, can hide a weak charge-density wave. For the sums over the Fermi surface, the phonons and their coupling were interpolated onto a much denser mesh.", "A transition temperature of zero means that none was found down to 0.1 K.", "The remaining notes are on the crystal's structure and ground state.", "r²SCAN binds trivalent Yb too weakly, by about 0.6 eV for each Yb atom beyond its usual error, and divalent YbCl₂ by 0.4, in our tests against measurement. It also puts Yb's filled 4f levels too high, which narrows the gap of a compound of divalent Yb or closes it."], "caution": "The crystal's structure or ground state is in some doubt; see the notes after the results.", "values": {"electron_phonon_coupling_lambda": 0.26, "lambda_by_the_element_that_moves": {"Yb": 0.12, "Pb": 0.14}, "three_lowest_branches_share_of_lambda_percent": 67, "most_strongly_coupled_share_of_the_zone_that_gives_half_of_lambda_percent": 36, "superconducting_temperature_K": 0.0, "superconducting_temperature_at_other_mu_star_K": {"0.10": 0, "0.16": 0}, "superconducting_temperature_anisotropic_K": 0.0, "sommerfeld_coefficient_with_phonon_enhancement_mJ_per_K2_per_mol_of_formula_units": 3.9, "states_of_both_spins_at_fermi_level_per_eV_per_atom": 0.65, "plasma_energy_eV": 5.0, "root_mean_square_fermi_speed_1e6_m_per_s": 0.64, "coupling_weighted_logarithmic_mean_phonon_energy_meV": 6.7, "coupling_weighted_root_mean_square_phonon_energy_meV": 7.8, "lambda_times_mean_square_phonon_energy_meV2": 15, "phonon_energy_below_which_half_of_lambda_lies_meV": 7.0, "highest_phonon_energy_meV": 14}, "structure": {"cell": {"a": 3.571, "c": 4.44}, "sites": [["Yb", "1a", 0, 0, 0], ["Pb", "1d", 0.5, 0.5, 0.5]], "relaxed_in": "r²SCAN", "starting_structure": "a measured one from the Crystallography Open Database"}, "ground_state": {"method": "r²SCAN", "program": "dft", "energy_above_hull_meV_per_atom": 0, "magnetic_order": "none"}, "notes_on_the_results": {"notes": ["With an eighth of the points on the mesh for the Fermi surface, λ comes out within 1%. The full mesh's density of states is within 3% of the converged one. The phonons' own mesh wasn't refined.", "r²SCAN treats the f electrons of Yb as ordinary band electrons, which is wrong where they are nearly localised. Their repulsion, which is left out, makes them heavier, and can break pairs or bind them without phonons, so the real heat capacity and transition may be quite different. Spin–orbit coupling is left out, which may matter with Yb and Pb.", "The remaining notes are on the crystal's structure and ground state.", "Learned potentials relaxed some other structures of this formula and put them higher, and DFT didn't calculate them, so one may still be lower.", "Spin–orbit coupling takes the ground state's density of states at the Fermi level from 0.65 to 1.15 per eV per atom. So large a change may come from a sharp peak, and is then unreliable."]}, "run_times": {"this_property": ["r²SCAN single point (2 atoms, 150 k-points): 6 s on 4 vCPUs (Intel Xeon).", "r²SCAN relaxation, 2 runs (2 atoms, 4 steps): 9 s (3,718 k-points) and 11 s (1,568 k-points) on 4 vCPUs.", "r²SCAN DFPT electron–phonon coupling with its ground state, Boltzmann resistivity and Eliashberg equations (2 atoms, 4,000 k-points, 32-point q-mesh, 16,384-point fine k- and q-mesh): 83 min on 16 vCPUs (Intel Xeon).", "Together these used 22 vCPU-hours."]}}